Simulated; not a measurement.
{"formula": "TaTeO5", "space_group": "P1", "property": "relaxed structure and formation energy", "method": {"name": "r²SCAN", "program": "our DFT code", "known_error": "On oxides and halides in our tests, it missed measured formation enthalpies by 0.07 eV per atom and volumes by 1% on average. Its competing phases and elements may have used any of our builds. Put on one zero, their energies agreed within 0.13 meV per atom in nine of ten, but about one magnetic run in fifty ended in another state."}, "notes": ["A learned potential took the relaxation's first steps, and DFT finished it. No distortion of lower symmetry was looked for, except any that an order of spins or orbitals brings, so the crystal may be unstable against one.", "The values with spin–orbit coupling rest on a further run, with no atom moved. All the others leave it out. In our tests on six compounds, our DFT code and VASP differed by 0.01 eV per atom on average in the coupling's effect on the formation energy.", "The hull is built from a list of measured and predicted phases of these elements, in the same method. Most of those were relaxed by a learned potential and then loosely by DFT, which in a few left the potential's cell as it was.", "In our tests the cohesive energies of 22 transition metals missed by 0.4 eV per atom on average, and a compound carries its elements' errors in proportion.", "A label such as Ta1 counts that element's sites, in the structure's order.", "The formation energy is relative to bcc Ta, trigonal Te and O₂ molecules.", "Our list of phases has no other structure of this formula, so none was compared.", "The gap in r²SCAN is typically 20 to 30% too narrow, by our tests."], "values": {"formation_energy_eV_per_atom": -1.984, "energy_above_hull_meV_per_atom": 64, "cohesive_energy_eV_per_atom": 5.47, "band_gap_eV": 2.64, "gap_is_direct": true, "least_direct_gap_eV": 2.64, "density_g_per_cm3": 7.43, "volume_Å3_per_atom": 12.41, "magnetic_order": "none", "formation_energy_with_spin_orbit_eV_per_atom": -1.972, "band_gap_with_spin_orbit_eV": 2.56, "least_direct_gap_with_spin_orbit_eV": 2.56, "dimensions_of_bonding": 3, "is_polar": true, "nearest_neighbours_Å": {"Ta–O": 1.83, "Te–O": 1.87}, "neighbours": {"Ta1": "6 O (5 at 1.83 to 2.11 and 1 at 2.45 Å) [2 more O at 3.09 to 3.13 Å]", "Ta2": "6 O at 1.90 to 2.14 Å [TaO₆ octahedron, uneven bonds, angles 71 to 104°]", "Te1": "6 O at 1.87 to 1.99 Å [TeO₆ octahedron, angles 77 to 101°]", "Te2": "5 O at 1.89 to 2.23 Å", "O1, O3, O4, O8 and O9": "1 Te at 1.87 to 1.94 Å and 1 Ta at 1.90 to 1.97 Å (Te–O–Ta 137 to 178°)", "O2": "1 Te at 1.99 Å and 2 Ta at 2.11 and 2.14 Å", "O5": "2 Te at 1.96 and 2.23 Å and 1 Ta at 2.11 Å", "O6": "2 Te at 1.93 and 2.08 Å (134° apart) and 1 Ta at 2.45 Å", "O7": "1 Ta at 1.83 Å and 1 Te at 2.23 Å (Ta–O–Te 125°)", "O10": "2 Ta at 1.91 and 1.94 Å (152° apart)"}, "shortest_distances_of_other_pairs_Å": {"Ta–Ta": 3.61}, "lowest_mixture_of_other_formulas": [{"formula": "Ta6O13(TeO3)2", "space_group": "P6_3/m", "share_of_atoms": 0.482, "formation_energy_eV_per_atom": -2.65, "structure_is_by_analogy": true}, {"formula": "TeO3", "space_group": "R-3c", "share_of_atoms": 0.286, "formation_energy_eV_per_atom": -0.932, "structure_is_from": "the Materials Project"}, {"formula": "Ta2O3(TeO3)2", "space_group": "P2_1/c", "share_of_atoms": 0.232, "formation_energy_eV_per_atom": -2.175, "structure_is_from": "the Materials Project"}], "energy_above_that_mixture_meV_per_atom": 64}, "structure": {"cell": {"a": 4.83, "b": 5.51, "c": 7.335, "alpha": 69.7, "beta": 73.77, "gamma": 76.38}, "sites": [["Ta", "1a", 0, 0, 0], ["Ta", "1a", 0.0314, 1.002, 0.5026], ["Te", "1a", 0.4866, 0.5218, 0.7205], ["Te", "1a", 0.5301, 0.506, 0.2197], ["O", "1a", 0.1669, 0.6626, 0.1496], ["O", "1a", 0.1944, 0.8272, 0.7694], ["O", "1a", 0.206, 0.2958, 0.8259], ["O", "1a", 0.3372, 0.2081, 0.3904], ["O", "1a", 0.3469, 0.6736, 0.4727], ["O", "1a", 0.6279, 0.3913, 0.9635], ["O", "1a", 0.6537, 0.8955, 0.0303], ["O", "1a", 0.7609, 0.7517, 0.6135], ["O", "1a", 0.7664, 0.2618, 0.6134], ["O", "1a", 0.9585, 0.0853, 0.2426]], "relaxed_in": "r²SCAN", "before_relaxation": {"source": "a calculated one from the Alexandria database", "space_group": "P1", "cell": {"a": 4.959, "b": 5.55, "c": 7.435, "alpha": 69.41, "beta": 73.26, "gamma": 75.96}, "sites": [["Ta", "1a", 0, 0, 0], ["Ta", "1a", 0.0305, 0.9996, 0.5011], ["Te", "1a", 0.4873, 0.522, 0.7178], ["Te", "1a", 0.531, 0.5023, 0.2174], ["O", "1a", 0.1766, 0.6657, 0.1429], ["O", "1a", 0.1896, 0.8273, 0.7654], ["O", "1a", 0.2172, 0.2866, 0.8284], ["O", "1a", 0.3287, 0.2071, 0.3852], ["O", "1a", 0.3463, 0.6703, 0.4708], ["O", "1a", 0.6356, 0.3879, 0.9589], ["O", "1a", 0.6637, 0.8837, 0.036], ["O", "1a", 0.7583, 0.7535, 0.6093], ["O", "1a", 0.767, 0.2619, 0.6076], ["O", "1a", 0.9538, 0.0859, 0.2414]]}}, "notes_on_the_results": {"notes": ["Through its 6 O, Ta1 shares corners with 2 Ta (Ta–O–Ta 116 to 152°) and 6 Te. Through its 6 O, Ta2 shares an edge with 1 Te, and corners with 2 Ta (Ta–O–Ta 116 to 152°) and 4 Te. Through its 6 O, Te1 shares an edge with 1 Ta, and corners with 5 Ta and 2 Te (Te–O–Te 121 to 134°). Through its 5 O, Te2 shares corners with 5 Ta and 2 Te (Te–O–Te 121 to 134°).", "No moments survive from a start with parallel spins.", "The band gap is direct, at a point near k = (0.45, 0.38, 0.66). Here k is in the reciprocal axes of the conventional cell."]}, "run_times": {"relaxation_and_ground_state": ["The learned potential PET-MAD, first guess at the structure, which DFT may not use (14 atoms): 18 s on 4 vCPUs (AMD EPYC).", "Our DFT code, r²SCAN single point, 2 runs (14 atoms): 13 s (45 k-points) and 24 s (60 k-points, spin-polarised) on 4 vCPUs (AMD EPYC).", "Our DFT code, r²SCAN single point (14 atoms, 240 k-points): 15 s on 16 vCPUs (AMD EPYC).", "Our DFT code, r²SCAN relaxation (14 atoms, 60 k-points, 11 steps): 14 s on 16 vCPUs (AMD EPYC).", "Our DFT code, r²SCAN single point with band energies (14 atoms, 60 k-points, bands at 203 k-points): 15 s on 16 vCPUs (AMD EPYC).", "Our DFT code, r²SCAN single point with band energies, 2 runs (14 atoms, 60 k-points): 16 s (bands at 17 k-points) and 24 s (bands at 45 k-points) on 4 vCPUs (AMD EPYC).", "Our DFT code, r²SCAN+SOC single point with band energies (14 atoms, 45 k-points, bands at 15 k-points): 15 s on 16 vCPUs (AMD EPYC).", "Together these used 22 vCPU-minutes."]}}